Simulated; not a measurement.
{"formula": "BaHo2ZnO5", "space_group": "Pnma", "property": "relaxed structure and ground state", "method": {"name": "r²SCAN+rVV10", "program": "our DFT code", "in_general": "The crystal is relaxed with density functional theory in our DFT code, a plane-wave PAW code, using r²SCAN+rVV10, with spin. That is r²SCAN, a meta-GGA functional, with the nonlocal rVV10 term for dispersion forces. DFT starts from a learned potential's guess (PET-MAD or PET-OMat) where that lies near the starting structure, and from the starting structure too where the guess goes far. A few collinear magnetic orders are tried wherever a moment survives, and the relaxation keeps the starting symmetry unless such an order lowers it. All this is at 0 K, for perfectly ordered crystals, without zero-point energy, spin–orbit coupling or a Hubbard U.", "caveats": ["Holding 4f in the core leaves false steps in formation energy. Beyond La's own error against measurement, our sesquioxides in plain r²SCAN are bound too weakly by 0.4 eV for each Pr, 0.25 for Nd and 0.1 for Sm, and too strongly by up to 0.1 for Tb to Er and 0.2 for Tm.", "The steps are smaller in alloys. The energy above competing phases mostly cancels these steps. A frozen 4f shell overstates the lanthanides' contraction. In our r²SCAN tests against measured cells, insulators' volumes were typically 2% too large with Pr or Nd and 1 to 2% too small with Dy to Tm, against 0.5% too large with Y, La or Lu.", "Our PAW files hold the 4f electrons of Ho in the core, as those of a trivalent ion, so its 4f moments and levels are left out unless a method treats that shell by name."]}, "notes": ["Ho is calculated as trivalent, with its 4f electrons held in the core, so their moment and levels are left out. Its PAW file is pslibrary's, regenerated by Quantum ESPRESSO 7.5's atomic code with an added f projector that was set by agreement with VASP.", "Holding 4f in the core leaves false steps in formation energy. Beyond La's own error against measurement, our sesquioxides in plain r²SCAN are bound too weakly by 0.4 eV for each Pr, 0.25 for Nd and 0.1 for Sm, and too strongly by up to 0.1 for Tb to Er and 0.2 for Tm. Gd's and Lu's, with 4f in the valence, are 0.15 and 0.2 too weak on that scale. The steps are smaller in alloys. The energy above competing phases mostly cancels these steps. A frozen 4f shell overstates the lanthanides' contraction. In our r²SCAN tests against measured cells, insulators' volumes were typically 2% too large with Pr or Nd and 1 to 2% too small with Dy to Tm, against 0.5% too large with Y, La or Lu."], "values": {"volume_Å3_per_atom": 13.45, "density_g_per_cm3": 8.4, "band_gap_eV": 3.6, "least_direct_gap_eV": 3.6, "magnetic_order_without_4f_moments": "none"}, "structure": {"cell": {"a": 12.225, "b": 5.664, "c": 6.994}, "sites": [["Ba", "4c", 0.1001, 0.25, 0.0774], ["Ho", "4c", 0.2077, 0.25, 0.6213], ["Ho", "4c", 0.4254, 0.25, 0.901], ["Zn", "4c", 0.3489, 0.25, 0.3091], ["O", "4c", 0.3988, 0.25, 0.5762], ["O", "8d", 0.0653, 0.5021, 0.6664], ["O", "8d", 0.2246, 0.0008, 0.3602]], "relaxed_in": "r²SCAN+rVV10", "starting_structure": "a measured one from the Crystallography Open Database", "before_relaxation": {"space_group": "Pnma", "cell": {"a": 12.348, "b": 5.714, "c": 7.074}, "sites": [["Ba", "4c", 0.0997, 0.25, 0.0765], ["Ho", "4c", 0.208, 0.25, 0.6201], ["Ho", "4c", 0.4256, 0.25, 0.8995], ["Zn", "4c", 0.3504, 0.25, 0.3099], ["O", "4c", 0.4029, 0.25, 0.577], ["O", "8d", 0.0719, 0.503, 0.6618], ["O", "8d", 0.2218, 0.004, 0.3447]]}}, "measured": ["Measured at an unlisted temperature: a = 12.348 Å, b = 5.714 Å and c = 7.074 Å (Nakamura et al., Journal of the Ceramic Society of Japan 126, 292, 2018; COD 1549363). The relaxed volume is 3.0% smaller. In the measured cell, the relaxed fractional coordinates put every atom within 0.12 Å of its measured place."], "notes_on_the_results": {"notes": ["Relaxed BaHo₂ZnO₅: space group Pnma, 36 atoms in the primitive cell, 13.45 Å³ per atom, 8.40 g/cm³", "Neighbours: Ba has 11 O at 2.69 to 3.24 Å and 1 Zn at 3.17 Å. Ho1 and Ho2 have 7 O at 2.27 to 2.36 Å and 1 Zn at 2.78 to 3.00 Å. Zn has 5 O (1 at 1.97, 2 at 2.02 and 2 at 2.10 Å) and 2 Ho at 2.78 and 3.00 Å [ZnO₅ square pyramid]. O1 has 1 Zn at 1.97 Å, 2 Ho at 2.29 and 2.36 Å and 3 Ba (1 at 2.69 and 2 at 2.83 Å). O2 and O3 have 1 Zn at 2.02 to 2.10 Å, 3 Ho at 2.27 to 2.34 Å and 2 Ba at 2.87 to 3.24 Å. The shortest Ho–Ho distance is 3.30 Å, Ba–Ho 3.45 Å and Ba–Ba 3.90 Å.", "Formation energy: −3.284 eV per atom, from bcc Ba (space group Im-3m), hcp Ho (space group P6_3/mmc; taken without spin, though weak 5d moments would lower it by about 20 meV per atom), hcp Zn (space group P6_3/mmc) and O₂ molecules.", "Magnetism: no moments survive from a start with parallel spins. Ho's 4f moment is left out, since its 4f electrons are held in the core.", "Band gap (r²SCAN+rVV10): 3.60 eV, direct, at Γ."]}, "run_times": {"this_calculation": ["The learned potential PET-OMat, first guess at the structure, which DFT may not use (36 atoms): 9 s on 4 vCPUs (AMD EPYC).", "Our DFT code, r²SCAN+rVV10 single point, 2 runs (36 atoms): 12 s (80 k-points) and 16 s (24 k-points, spin-polarised) on 16 vCPUs.", "Our DFT code, r²SCAN+rVV10 relaxation (36 atoms, 24 k-points, 6 steps): 18 s on 16 vCPUs (Intel Xeon).", "Our DFT code, r²SCAN+rVV10 single point with band energies, 2 runs (36 atoms, 24 k-points): 12 s (bands at 4 k-points) and 2.0 min (bands at 60 k-points) on 16 vCPUs (Intel Xeon).", "Together these used 48 vCPU-minutes."]}}